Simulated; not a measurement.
{"formula": "Cr2SiO4", "space_group": "Fddd", "property": "relaxed structure and ground state", "method": {"name": "r²SCAN+rVV10", "program": "dft", "in_general": "The crystal is relaxed with density functional theory in a plane-wave PAW code, using r²SCAN+rVV10, with spin. That is r²SCAN, a meta-GGA functional, with the nonlocal rVV10 term for dispersion forces. DFT starts from a learned potential's guess (PET-MAD or PET-OMat) where that lies near the starting structure, and from the starting structure too where the guess goes far. A few collinear magnetic orders are tried wherever a moment survives, and the relaxation keeps the starting symmetry unless such an order lowers it. All this is at 0 K, for perfectly ordered crystals, without zero-point energy, spin–orbit coupling or a Hubbard U."}, "structure": {"origin_choice": 2, "cell": {"a": 5.677, "b": 9.515, "c": 11.102}, "sites": [["Cr", "16f", 0.125, 0.4878, 0.125], ["Si", "8a", 0.125, 0.125, 0.125], ["O", "32h", 0.0437, 0.2685, 0.4509]], "relaxed_in": "r²SCAN+rVV10", "starting_structure": "a measured one from the Crystallography Open Database", "before_relaxation": {"space_group": "Fddd", "origin_choice": 2, "cell": {"a": 5.701, "b": 9.585, "c": 11.165}, "sites": [["Cr", "16f", 0.125, 0.4815, 0.125], ["Si", "8a", 0.125, 0.125, 0.125], ["O", "32h", 0.0434, 0.2696, 0.4516]]}}, "values": {"volume_Å3_per_atom": 10.71, "density_g_per_cm3": 4.34, "formation_energy_eV_per_atom": -2.381, "cohesive_energy_eV_per_atom": 5.77, "band_gap_eV": 2.38, "least_direct_gap_eV": 2.38, "magnetic_order": "antiferromagnetic", "net_spin_moment_μB_per_formula_unit": 0.0, "largest_atomic_spin_moment_μB": 2.87}, "measured": ["Measured at an unlisted temperature: a = 5.701 Å, b = 9.585 Å and c = 11.165 Å (Miletich et al., Physics and Chemistry of Minerals, 1999; COD 9006641). The relaxed volume is 1.7% smaller. In the measured cell, the relaxed fractional coordinates put every atom within 0.06 Å of its measured place."], "notes_on_the_results": {"notes": ["Relaxed Cr₂SiO₄: space group Fddd, 14 atoms in the primitive cell, 10.71 Å³ per atom, 4.34 g/cm³", "Neighbours: Cr has 6 O (2 at 1.99, 2 at 2.08 and 2 at 2.75 Å) and 1 Cr at 2.61 Å [2 more O at 3.10 Å]. Si has 4 O at 1.63 Å [SiO₄ tetrahedron, angles 103 to 118°]. O has 1 Si at 1.63 Å and 3 Cr (1 at 1.99, 1 at 2.08 and 1 at 2.75 Å). The shortest Cr–Si distance is 3.12 Å and Si–Si 3.92 Å.", "Formation energy: −2.381 eV per atom, from antiferromagnetic bcc Cr (space group Im-3m), Si (space group Fd-3m) and O₂ molecules.", "Magnetism: antiferromagnetic, with no net moment. Spins are opposed in all of the Cr–Cr pairs at 2.61 Å and in all at 3.13 Å. The spins form alternating (011) layers, 1.6 to 2.0 Å apart. The moments within atomic spheres, whose radii are about 0.4 of each atom's shortest bond and so grow with it, are Cr ±2.87 μB.", "This is the lowest state found from 19 collinear starts. On one structure close to the final one, rougher runs with fewer k-points give the states these energies in meV per Cr, by the share of Cr–Cr pairs that are opposed: this order (all at 2.61 Å and all at 3.13 Å), −401; all at 2.61 Å and 3/4 at 3.13 Å, −396; all at 2.61 Å and none at 3.13 Å, −395; all at 2.61 Å and 1/4 at 3.13 Å, −393; parallel, 0. With each relaxed and with the full k-points, this state lies 233 meV per Cr below parallel spins. The list leaves out further states, from −391 up.", "Band gap (r²SCAN+rVV10): 2.38 eV, direct, at Γ."]}, "run_times": {"this_calculation": ["r²SCAN+rVV10 single point, 14 runs (spin-polarised): from 7 s (14 atoms, 45 k-points, light settings) to 32 s (14 atoms, 135 k-points, light settings) on 4 vCPUs, summing to 3.9 min.", "r²SCAN+rVV10 single point, 12 runs (spin-polarised): from 4 s (14 atoms, 135 k-points, light settings) to 24 s (28 atoms, 144 k-points) on 16 vCPUs, summing to 2.0 min.", "r²SCAN+rVV10 relaxation, 7 runs (spin-polarised): from 6 s (14 atoms, 4×4×4 k-mesh, 7 steps) to 33 s (28 atoms, 75 k-points, 9 steps) on 16 vCPUs, summing to 1.8 min.", "r²SCAN+rVV10 single point with band energies, 2 runs (14 atoms, 240 k-points, spin-polarised): 15 s (bands at 71 k-points) and 19 s (bands at 4 k-points) on 16 vCPUs (AMD EPYC).", "Together these used 84 vCPU-minutes."]}}